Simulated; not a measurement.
{"formula": "ScPd8Te2", "space_group": "Immm", "property": "relaxed structure and formation energy", "method": {"name": "r²SCAN", "program": "our DFT code", "known_error": "On alloys and other crystals with few anions or none in our tests, it missed measured formation enthalpies by 0.05 eV per atom and volumes by 1.5% on average. Its competing phases and elements may have used any of our builds. Put on one zero, their energies agreed within 0.13 meV per atom in nine of ten, but about one magnetic run in fifty ended in another state."}, "notes": ["A learned potential took the relaxation's first steps, and DFT finished it. No distortion of lower symmetry was looked for, except any that an order of spins or orbitals brings, so the crystal may be unstable against one.", "The values with spin–orbit coupling rest on a further run, with no atom moved. All the others leave it out. In our tests on six compounds, our DFT code and VASP differed by 0.01 eV per atom on average in the coupling's effect on the formation energy.", "The hull is built from a list of measured and predicted phases of these elements, in the same method. Most of those were relaxed by a learned potential and then loosely by DFT, which in a few left the potential's cell as it was.", "In our tests the cohesive energies of 22 transition metals missed by 0.4 eV per atom on average, and a compound carries its elements' errors in proportion.", "The states at the Fermi level are averaged over about 0.1 eV.", "A label such as Pd1 counts that element's sites, in the structure's order.", "The formation energy is relative to hcp Sc (ferromagnetic in r²SCAN, unlike the real metal; the moments lower that metal by about 40 meV per Sc atom), fcc Pd (ferromagnetic in r²SCAN, unlike the real metal; the moments lower that metal by about 10 meV per Pd atom) and trigonal Te.", "Our list of phases has no other structure of this formula, so none was compared."], "values": {"formation_energy_eV_per_atom": -0.47, "energy_above_hull_meV_per_atom": 47, "cohesive_energy_eV_per_atom": 4.23, "band_gap_eV": 0.0, "states_at_fermi_level_per_eV_per_atom": 0.59, "unenhanced_sommerfeld_coefficient_mJ_per_K2_per_mol_of_atoms": 1.39, "density_g_per_cm3": 10.08, "volume_Å3_per_atom": 17.25, "magnetic_order": "none", "formation_energy_with_spin_orbit_eV_per_atom": -0.46, "band_gap_with_spin_orbit_eV": 0.0, "states_at_fermi_level_with_spin_orbit_per_eV_per_atom": 0.59, "dimensions_of_bonding": 3, "is_polar": false, "nearest_neighbours_Å": {"Pd–Te": 2.67, "Sc–Pd": 2.76}, "neighbours": {"Sc": "12 Pd (4 at 2.76 and 8 at 2.86 Å) [cuboctahedron]", "Pd1": "2 Te at 2.67 Å, 7 Pd (2 at 2.77, 4 at 2.93 and 1 at 3.35 Å) and 2 Sc at 2.86 Å", "Pd2": "2 Sc at 2.76 Å, 8 Pd (2 at 2.77, 4 at 2.80 and 2 at 2.95 Å) and 2 Te at 3.12 Å [2 more Te at 3.71 Å]", "Pd3": "3 Te (2 at 2.69 and 1 at 2.88 Å), 7 Pd at 2.80 to 2.95 Å and 1 Sc at 2.86 Å", "Te": "10 Pd at 2.67 to 3.12 Å"}, "lowest_mixture_of_other_formulas": [{"formula": "Sc2Pd8Te", "space_group": "P4/mmm", "share_of_atoms": 0.5, "formation_energy_eV_per_atom": -0.74, "structure_is_by_analogy": true}, {"formula": "Pd5Te", "space_group": "C2/m", "share_of_atoms": 0.273, "formation_energy_eV_per_atom": -0.208, "structure_is_by_analogy": true}, {"formula": "Pd3Te2", "space_group": "R32", "share_of_atoms": 0.227, "formation_energy_eV_per_atom": -0.398, "structure_is_from": "OQMD"}], "energy_above_that_mixture_meV_per_atom": 47}, "structure": {"cell": {"a": 4.037, "b": 7.407, "c": 12.695}, "sites": [["Sc", "2a", 0, 0, 0], ["Pd", "4h", 0, 0.2259, 0.5], ["Pd", "4j", 0.5, 0, 0.1479], ["Pd", "8l", 0, 0.2593, 0.1671], ["Te", "4i", 0, 0, 0.3358]], "relaxed_in": "r²SCAN", "before_relaxation": {"source": "a calculated one from the Alexandria database", "space_group": "Immm", "cell": {"a": 4.081, "b": 7.437, "c": 12.799}, "sites": [["Sc", "2a", 0, 0, 0], ["Pd", "4h", 0, 0.2231, 0.5], ["Pd", "4j", 0.5, 0, 0.1477], ["Pd", "8l", 0, 0.2607, 0.1671], ["Te", "4i", 0, 0, 0.3345]]}}, "notes_on_the_results": {"notes": ["Through its 2 Te, Pd1 shares an edge with 1 Pd, and corners with 16 Pd (Pd–Te–Pd 66 to 177°). Through its 2 Te, Pd2 shares edges with 2 Pd, and corners with 14 Pd (Pd–Te–Pd 55 to 127°). Through its 3 Te, Pd3 shares edges with 4 Pd, and corners with 19 Pd (Pd–Te–Pd 55 to 178°). That count leaves out Sc.", "No lower state came from starting with parallel spins."]}, "run_times": {"relaxation_and_ground_state": ["The learned potential PET-MAD, first guess at the structure, which DFT may not use (11 atoms): 14 s on 4 vCPUs (AMD EPYC).", "Our DFT code, r²SCAN single point, 5 runs (11 atoms): from 10 s (192 k-points, light settings) to 59 s (480 k-points) on 4 vCPUs, summing to 2.2 min.", "Our DFT code, r²SCAN relaxation (11 atoms, 225 k-points, 6 steps): 17 s on 16 vCPUs (AMD EPYC).", "Our DFT code, r²SCAN single point with band energies (11 atoms, 240 k-points, bands at 193 k-points): 38 s on 16 vCPUs (Intel Xeon).", "Our DFT code, r²SCAN single point with density of states (11 atoms, 135 k-points, 1,080-point k-mesh for the density of states): 15 s on 16 vCPUs (AMD EPYC).", "Our DFT code, r²SCAN+SOC single point with density of states (11 atoms, 135 k-points, 1,080-point k-mesh for the density of states): 43 s on 16 vCPUs (AMD EPYC).", "Together these used 40 vCPU-minutes."]}}